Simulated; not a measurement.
{"material": "amorphous Al₅₆Ta₂₅Sr₁₉ oxide", "family": "amorphous high-κ oxides", "design": {"base": "Al", "second": "Ta", "second_percent": 25, "third": "Sr", "third_percent": 19, "fourth": null, "fourth_percent": 0, "nitrogen": 0}, "nominal_atomic_percent": {"Al": 21.09, "O": 62.34, "Sr": 7.16, "Ta": 9.42}, "method": "One cell of this glass, which learned potentials quenched from the melt and DFT then relaxed. One cell's values scatter about the glass's. Springs kept the hot anions from pairing. So fast a quench leaves more disorder than a real glass has, and the composition may really crystallise or unmix. VASP then calculated the cells in r²SCAN+rVV10 at one k-point, without spin. A cell counts as relaxed if no force is over 0.15 eV/Å. A learned potential proposes how the ions follow a strain or a field, and directions in which it slides are pinned. That can leave one cell's modulus a fifth too high. The moduli are Voigt's averages, an upper bound. Neighbours are counted within 1.32 times the cation's usual distance to its three nearest anions, and their means are over the cations. The mean bond length averages each kind of bond's median. The formation energy is from the elements' crystals and molecules, whose runs had their own cutoff and k-meshes, with no correction. The electrons' responses are plain r²SCAN's. The spectrum is of independent electrons on a finer mesh, with the empty bands raised by HSE06's shift. Tauc's line is fitted where α is 30,000 to 200,000 per cm, and no gap is given where it ends well below the cells' lowest transitions. The index is at 633 nm, from ε∞ in a finite field, with that spectrum's dispersion.", "check_against_measurements": {"summary": "Against measurements on dense films and bulk glasses of oxides and oxynitrides, this method's mean error, and its root-mean-square error in a change, were: density 1% low and 5% (45 cases); Young's modulus 18% low and 21% (29 cases); index 1% high and 3% (34 cases); dielectric constant κ 3% low and 37% (76 cases); Tauc gap 13% low and 23% (31 cases, and 1 with no value). Over amorphous materials of all sorts, they were 1% high and 2% for 50 bond lengths, and 1% high and 13% for 53 coordination numbers. No formation energy or thermal conductivity was compared.", "properties": {"density": {"bar": "met", "least_change_taken_as_resolved": "12%"}, "Young's modulus": {"bar": "missed, with an error in a change of 21% (23% among films), against a bar of 11% and 64% for predicting no change", "least_change_taken_as_resolved": "26%"}, "refractive index": {"bar": "missed, with an error in a change of 4.1% among films, against a bar of 3.5% and 19% for predicting no change", "least_change_taken_as_resolved": "7%"}, "dielectric constant κ": {"bar": "missed, with an error in a change of 37% (45% among films), against a bar of 15% and 90% for predicting no change", "least_change_taken_as_resolved": "57%"}, "Tauc gap": {"bar": "missed, with an error in a change of 23%, against a bar of 9% and 39% for predicting no change", "least_change_taken_as_resolved": "26%"}, "mean bond length": {"bar": "missed, with an error in a change of 2.7% among films, against a bar of 2% and 22% for predicting no change", "least_change_taken_as_resolved": "4%"}, "mean coordination number": {"bar": "missed, with an error in a change of 13% (15% among films), against a bar of 10% and 69% for predicting no change", "least_change_taken_as_resolved": "17%"}}}, "atoms_in_the_cell": {"Al": 21, "O": 61, "Sr": 7, "Ta": 9}, "density_g_per_cm3": 4.822, "youngs_modulus_gpa": 103.607, "mean_coordination": 5.27, "mean_bond_length_angstrom": 2.056, "formation_energy_ev_per_atom": -3.189, "bulk_modulus_gpa": 82.265, "shear_modulus_gpa": 40.155, "failures": [], "structure_from_the_learned_potential": {"cubic_cell_side_angstrom": 10.944, "positions_angstrom": {"Al": [[8.953, 6.828, 9.23], [6.357, 2.305, 6.979], [0.316, 7.992, 6.846], [2.468, 5.181, 3.407], [0.211, 1.978, 0.096], [8.998, 1.251, 2.653], [5.036, 4.335, 4.911], [0.395, 3.477, 3.539], [9.032, 10.617, 0.263], [9.331, 5.89, 5.307], [6.957, 6.095, 0.674], [7.958, 0.521, 5.805], [1.662, 9.038, 4.101], [6.943, 8.566, 9.892], [3.875, 10.757, 2.969], [8.199, 8.281, 6.897], [0.343, 6.978, 3.578], [5.827, 9.997, 5.51], [2.808, 2.43, 1.663], [8.55, 4.221, 2.49], [9.703, 8.875, 2.195]], "O": [[9.57, 1.394, 0.675], [9.709, 7.811, 7.76], [8.263, 4.933, 0.905], [3.553, 3.389, 0.392], [2.135, 7.348, 3.658], [5.846, 8.436, 4.549], [7.855, 7.289, 10.667], [6.205, 0.651, 6.397], [10.273, 3.941, 2.141], [5.494, 5.479, 10.807], [8.441, 8.102, 3.235], [0.53, 9.766, 7.675], [7.331, 10.1, 10.702], [10.769, 3.628, 10.502], [1.747, 8.805, 5.877], [2.893, 5.044, 9.29], [3.996, 1.523, 2.598], [9.171, 0.075, 9.238], [3.091, 7.151, 10.75], [3.362, 4.809, 4.867], [7.69, 0.849, 4.048], [0.743, 0.916, 9.652], [5.906, 5.792, 5.047], [1.513, 1.427, 1.112], [9.749, 4.453, 6.17], [1.405, 6.872, 7.726], [7.645, 9.696, 6.041], [0.718, 5.241, 3.84], [5.582, 3.204, 3.717], [10.64, 7.109, 5.326], [5.058, 3.325, 6.36], [2.577, 0.843, 7.245], [4.315, 9.604, 6.416], [8.53, 5.217, 8.725], [2.772, 9.036, 8.845], [7.784, 2.623, 2.341], [6.405, 6.582, 2.247], [4.28, 0.471, 10.001], [0.14, 8.884, 3.325], [2.083, 3.373, 2.959], [3.771, 5.53, 2.249], [6.296, 2.824, 8.625], [1.587, 5.29, 0.916], [9.719, 0.549, 6.289], [6.161, 0.854, 1.316], [0.824, 2.921, 5.304], [10.468, 6.393, 10.117], [3.987, 9.895, 1.472], [5.287, 0.014, 4.024], [5.276, 8.756, 10.252], [2.504, 10.51, 3.939], [9.996, 2.169, 3.869], [10.424, 6.826, 1.992], [10.226, 9.304, 0.476], [8.003, 2.391, 6.236], [4.401, 6.852, 7.766], [7.998, 6.906, 5.841], [10.606, 2.383, 7.746], [8.899, 10.514, 2.143], [8.459, 5.344, 3.843], [7.29, 7.916, 8.329]], "Sr": [[3.028, 2.093, 5.073], [3.868, 2.597, 9.017], [8.151, 3.123, 10.112], [1.701, 9.815, 0.127], [6.422, 5.464, 7.658], [0.157, 4.738, 8.331], [3.905, 7.203, 5.406]], "Ta": [[10.737, 5.369, 0.74], [9.994, 2.584, 5.925], [2.949, 6.919, 8.852], [6.165, 1.58, 3.052], [7.037, 7.096, 3.91], [3.654, 5.34, 0.423], [5.289, 10.437, 0.171], [10.591, 0.434, 8.189], [2.672, 9.96, 7.229]]}}, "structure_relaxed_by_dft": {"cubic_cell_side_angstrom": 10.923, "positions_angstrom": {"Al": [[8.949, 6.821, 9.218], [6.343, 2.293, 6.966], [0.319, 7.982, 6.829], [2.453, 5.207, 3.414], [0.215, 1.966, 0.111], [8.979, 1.233, 2.636], [5.014, 4.333, 4.914], [0.399, 3.472, 3.537], [9.003, 10.593, 0.252], [9.316, 5.873, 5.295], [6.953, 6.075, 0.663], [7.944, 0.512, 5.784], [1.665, 9.015, 4.084], [6.92, 8.545, 9.865], [3.879, 10.733, 2.963], [8.187, 8.26, 6.88], [0.323, 6.968, 3.565], [5.809, 9.975, 5.499], [2.805, 2.434, 1.664], [8.537, 4.21, 2.484], [9.685, 8.834, 2.166]], "O": [[9.551, 1.39, 0.684], [9.697, 7.792, 7.75], [8.268, 4.924, 0.895], [3.542, 3.385, 0.393], [2.129, 7.309, 3.653], [5.82, 8.424, 4.527], [7.847, 7.283, 10.653], [6.192, 0.644, 6.388], [10.256, 3.924, 2.137], [5.496, 5.466, 10.772], [8.43, 8.088, 3.236], [0.53, 9.742, 7.662], [7.309, 10.079, 10.669], [10.77, 3.618, 10.485], [1.738, 8.793, 5.856], [2.864, 5.042, 9.287], [3.995, 1.518, 2.582], [9.138, 0.102, 9.231], [3.093, 7.15, 10.75], [3.342, 4.809, 4.876], [7.68, 0.838, 4.03], [0.742, 0.908, 9.652], [5.892, 5.784, 5.046], [1.507, 1.418, 1.141], [9.728, 4.444, 6.166], [1.415, 6.866, 7.697], [7.627, 9.668, 6.024], [0.693, 5.235, 3.837], [5.558, 3.201, 3.723], [10.61, 7.112, 5.313], [5.04, 3.317, 6.359], [2.546, 0.866, 7.227], [4.301, 9.588, 6.409], [8.527, 5.201, 8.727], [2.768, 9.022, 8.828], [7.77, 2.62, 2.336], [6.396, 6.546, 2.239], [4.242, 0.479, 9.971], [0.153, 8.87, 3.29], [2.088, 3.381, 2.959], [3.774, 5.522, 2.259], [6.294, 2.818, 8.612], [1.588, 5.292, 0.94], [9.698, 0.544, 6.28], [6.159, 0.859, 1.293], [0.829, 2.922, 5.298], [10.466, 6.383, 10.094], [3.98, 9.867, 1.471], [5.283, 0.024, 4.021], [5.25, 8.736, 10.214], [2.514, 10.485, 3.94], [9.985, 2.152, 3.859], [10.381, 6.823, 1.983], [10.2, 9.276, 0.446], [7.98, 2.387, 6.213], [4.41, 6.832, 7.762], [7.986, 6.889, 5.825], [10.587, 2.378, 7.739], [8.875, 10.473, 2.127], [8.447, 5.329, 3.837], [7.282, 7.888, 8.311]], "Sr": [[3.035, 2.089, 5.059], [3.854, 2.618, 8.981], [8.148, 3.111, 10.082], [1.694, 9.786, 0.136], [6.42, 5.43, 7.654], [0.187, 4.734, 8.308], [3.897, 7.193, 5.416]], "Ta": [[10.713, 5.35, 0.737], [9.976, 2.574, 5.908], [2.953, 6.926, 8.843], [6.149, 1.585, 3.037], [7.022, 7.08, 3.903], [3.652, 5.34, 0.434], [5.268, 10.422, 0.153], [10.569, 0.438, 8.181], [2.65, 9.955, 7.211]]}}, "run_times": ["melt and quench on the learned potential PET-MAD-S 1.6 (with VASP's single points, to correct its pressure), 6 runs (98 to 99 atoms): 6,268 to 6,761 s each on 4 vCPUs (AMD EPYC).", "r²SCAN+rVV10 relaxation in VASP, 6 runs (98 to 99 atoms): 296 to 412 s each on 16 vCPUs (AMD EPYC, Intel Xeon).", "r²SCAN response to a field in VASP, 4 runs (98 to 99 atoms): 676 to 2,237 s each on 16 vCPUs (AMD EPYC, Intel Xeon).", "r²SCAN+rVV10 force constants in VASP, 4 runs (98 to 99 atoms): 638 to 703 s each on 16 vCPUs (AMD EPYC, Intel Xeon).", "r²SCAN+rVV10 elastic constants in VASP, 5 runs (98 to 99 atoms): 806 to 1,832 s each on 16 vCPUs (AMD EPYC, Intel Xeon).", "HSE06 levels in VASP, 4 runs (98 to 99 atoms): 143 to 270 s each on 16 vCPUs (AMD EPYC, Intel Xeon).", "r²SCAN optical spectrum in VASP, 4 runs (98 to 99 atoms): 447 to 974 s each on 16 vCPUs (AMD EPYC, Intel Xeon).", "r²SCAN+rVV10 elastic constants in VASP, with no result: 1,029 s on 16 vCPUs (Intel Xeon)."]}